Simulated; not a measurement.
{"formula": "La3Ir3Si7", "space_group": "Amm2", "property": "Mössbauer parameters", "of": {"nucleus": "193Ir"}, "method": {"name": "r²SCAN", "program": "dft", "known_error": "These runs use's own PAW data, which differ from the ground state's."}, "notes": ["Spin–orbit coupling is left out, which can move the gradients at and beside Ir. In our tests it moved some heavy elements' by next to nothing, and Bi's in Bi₂Se₃ by over half."], "caution": "Some of these results are doubtful; see the notes after them.", "structure": {"cell": {"a": 4.313, "b": 4.251, "c": 26.831}, "sites": [["La", "2a", 0, 0, 0], ["La", "2a", 0, 0, 0.3686], ["La", "2b", 0.5, 0, 0.6823], ["Ir", "2a", 0, 0, 0.234], ["Ir", "2b", 0.5, 0, 0.5523], ["Ir", "2b", 0.5, 0, 0.8224], ["Si", "2a", 0, 0, 0.1474], ["Si", "2a", 0, 0, 0.5924], ["Si", "2a", 0, 0, 0.7778], ["Si", "2b", 0.5, 0, 0.093], ["Si", "2b", 0.5, 0, 0.2776], ["Si", "2b", 0.5, 0, 0.4618], ["Si", "2b", 0.5, 0, 0.9108]], "relaxed_in": "r²SCAN", "starting_structure": "a guess, made by putting other elements into another crystal's structure, and relaxing or resizing it with learned potentials"}, "values": {"sites": {"Ir1": {"isomer_shift_mm_per_s": 1.05, "quadrupole_splitting_mm_per_s": -1.22, "Vzz_1e21_V_per_m2": -7.27, "asymmetry": 0.75, "Vzz_axis": "along c (towards a neighbouring Si)"}, "Ir2": {"isomer_shift_mm_per_s": 0.6, "quadrupole_splitting_mm_per_s": -1.2, "Vzz_1e21_V_per_m2": -7.1, "asymmetry": 0.79, "Vzz_axis": "along c (towards a neighbouring Si)"}, "Ir3": {"isomer_shift_mm_per_s": 0.97, "quadrupole_splitting_mm_per_s": -0.58, "Vzz_1e21_V_per_m2": -3.44, "asymmetry": 0.78, "Vzz_axis": "along c (towards a neighbouring Si)"}}, "mean_isomer_shift_mm_per_s": 0.87}, "ground_state": {"method": "r²SCAN", "program": "dft", "energy_above_hull_meV_per_atom": 4, "magnetic_order": "none"}, "notes_on_the_results": {"notes": ["The parameters are for atoms at rest. Velocities are for the γ ray of 73 keV. The splitting has the sign of eQVzz, for the ground level's tabulated quadrupole moment Q of +751 mb (Stone, IAEA, INDC(NDS)-0833, 2021). A site's number counts its element's sites in the structure's order.", "At Ir3, a coarser mesh of k-points changes the quadrupole splitting by 0.08 mm/s.", "By Löwdin's projections in the DFT code, Ir1's d orbitals hold 8.12 electrons, and dxy + dx²−y² − (dxz + dyz)/2 − dz² is −0.02, with z along the axis of Vzz; Ir2's d orbitals hold 8.10 electrons, and dxy + dx²−y² − (dxz + dyz)/2 − dz² is −0.07, with z along the axis of Vzz; Ir3's d orbitals hold 8.12 electrons, and dxy + dx²−y² − (dxz + dyz)/2 − dz² is −0.04, with z along the axis of Vzz. These counts move charge from anions to cations, so they compare only between sites with like neighbours, and to about 0.03 electron. A positive imbalance makes Vzz more positive, but uneven p orbitals, which aren't counted, often outweigh it.", "The isomer shift is against Ir metal, from the density at the nucleus by a straight line that is fitted to the measured shifts of 7 sites. So few sites make the known error itself unsure, and five of them are complex ions, which we calculated in salts of our own choice."]}, "run_times": {"this_property": ["r²SCAN single point with electric field gradients (13 atoms, 810 k-points): 2.2 min on 4 vCPUs (Intel Xeon).", "r²SCAN single point with electric field gradients on a coarser k-mesh as a check (13 atoms, 480 k-points): 61 s on 4 vCPUs (Intel Xeon).", "r²SCAN single point (13 atoms, 480 k-points): 26 s on 16 vCPUs (AMD EPYC).", "Together these used 20 vCPU-minutes."]}}